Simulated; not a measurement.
{"series": "Loss of OMe from Si(OMe)ₙ(NMe2)₄₋ₙ as a radical, in the gas", "what_changes": "the number of OMe ligands, n", "about": "These values are gathered from the members' own records, and the series may have further members that aren't given here. A pair of members is compared in the methods that have both. The methods disagree on it if two put it in opposite orders, each by more than any stated margin, and it's otherwise too close to tell if one is within that margin. Signs are counted likewise. A percentage is null where the mean size is within the margin. Agreement between methods doesn't show that they're right.", "quantities": [{"quantity": "the reaction's enthalpy at 298 K, in kJ/mol", "methods_and_checks": ["Single points, in Gaussian bases, on PBE0-D3(BJ) structures, with shared vibrational and spin–orbit terms. CCSD(T) is in a triple-zeta basis, with MP2's correction to quadruple zeta. A member may never have been made. The check that follows covers only the members that are marked as within it. On 36 measured main-group bond enthalpies (nearly all to H, halogens or alkyls, and none of them to Ga or In), ωB97M-V is off by a mean of 10 kJ/mol (3.1%), and passes the marks that were set beforehand."], "members": [{"member": "Si(NMe2)3(OMe)", "ωB97M-V": 509.4, "PBE0-D3(BJ)": 473.2, "r²SCAN-D4": 466.4, "ωB97M(2)": 508.6, "CCSD(T)": 511.5}, {"member": "Si(NMe2)(OMe)3", "ωB97M-V": 513.3, "PBE0-D3(BJ)": 479.7, "r²SCAN-D4": 472.9, "ωB97M(2)": 512.8, "CCSD(T)": 517.5}, {"member": "Si(OMe)4", "ωB97M-V": 520.0, "PBE0-D3(BJ)": 486.7, "r²SCAN-D4": 480.6, "ωB97M(2)": 519.8, "CCSD(T)": 525.5}], "agreement": {"margin": 4.0, "all methods": {"on_each_member's_sign": {"agree": 3, "disagree": 0}, "on_each_pair's_order": {"agree": 2, "disagree": 0, "too_close_to_tell": 1}}, "PBE0-D3(BJ) against ωB97M-V": {"on_each_member's_sign": {"agree": 3, "disagree": 0}, "on_each_pair's_order": {"agree": 2, "disagree": 0, "too_close_to_tell": 1}, "mean_difference": -34.4, "mean_absolute_difference_as_percent_of_the_mean_size": 6.7, "mean_absolute_difference_in_changes_between_members_as_percent_of_their_mean_size": 27.4}, "r²SCAN-D4 against ωB97M-V": {"on_each_member's_sign": {"agree": 3, "disagree": 0}, "on_each_pair's_order": {"agree": 2, "disagree": 0, "too_close_to_tell": 1}, "mean_difference": -40.9, "mean_absolute_difference_as_percent_of_the_mean_size": 8.0, "mean_absolute_difference_in_changes_between_members_as_percent_of_their_mean_size": 34.0}, "ωB97M(2) against ωB97M-V": {"on_each_member's_sign": {"agree": 3, "disagree": 0}, "on_each_pair's_order": {"agree": 2, "disagree": 0, "too_close_to_tell": 1}, "mean_difference": -0.5, "mean_absolute_difference_as_percent_of_the_mean_size": 0.1, "mean_absolute_difference_in_changes_between_members_as_percent_of_their_mean_size": 5.7}, "CCSD(T) against ωB97M-V": {"on_each_member's_sign": {"agree": 3, "disagree": 0}, "on_each_pair's_order": {"agree": 2, "disagree": 0, "too_close_to_tell": 1}, "mean_difference": 3.93, "mean_absolute_difference_as_percent_of_the_mean_size": 0.8, "mean_absolute_difference_in_changes_between_members_as_percent_of_their_mean_size": 32.1}}}, {"quantity": "the length of the bond that breaks, in Å", "methods_and_checks": ["Relaxed in PBE0-D3(BJ), in the DFT code. On 33 measured gas-phase bond lengths, PBE0-D3(BJ) is off by a mean of 0.009 Å (0.5%), and passes the marks that were set beforehand."], "members": [{"member": "Si(NMe2)3(OMe)", "PBE0-D3(BJ)": 1.649}, {"member": "Si(NMe2)(OMe)3", "PBE0-D3(BJ)": 1.637}, {"member": "Si(OMe)4", "PBE0-D3(BJ)": 1.625}]}]}